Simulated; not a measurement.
{"formula": "NaYCr2O8", "space_group": "I-4m2", "property": "Bader charges", "method": {"name": "r²SCAN, with Bader's analysis of the density", "program": "our DFT code", "known_error": "In our tests on over 100 crystals, our DFT code's and VASP's mean charges of an element differed by 0.01 e in the median, and by about 0.3 e at most, in perchlorates, where our DFT code's match a calculation with all the electrons."}, "notes": ["A Bader charge is not an oxidation state: in a salt it's usually smaller, and in an alloy it also counts how the atoms share the space.", "Our own script averages the atoms' charges, and gives any maximum of the density on a bond between two like atoms of a non-metal or metalloid to those atoms.", "The remaining notes are on the crystal's structure and ground state.", "The gap in r²SCAN is typically 20 to 30% too narrow, by our tests."], "values": {"mean_charges_e": {"Na": 0.9, "Y": 2.33, "Cr": 2.2, "O": -0.95}, "mean_basin_volumes_Å3": {"Na": 7.7, "Y": 12.2, "Cr": 7.0, "O": 15.5}}, "structure": {"cell": {"a": 7.151, "c": 6.178}, "sites": [["Na", "2a", 0, 0, 0], ["Y", "2c", 0, 0.5, 0.25], ["Cr", "2b", 0, 0, 0.5], ["Cr", "2d", 0, 0.5, 0.75], ["O", "8i", 0.1859, 0, 0.655], ["O", "8i", 0.322, 0, 0.0827]], "relaxed_in": "r²SCAN", "starting_structure": "a calculated one from the Alexandria database"}, "ground_state": {"method": "r²SCAN", "program": "our DFT code", "energy_above_hull_meV_per_atom": 0, "magnetic_order": "none"}, "run_times": {"this_property": ["Our DFT code, r²SCAN single point with Bader charges (12 atoms, 256 k-points): 26 s on 4 vCPUs (Intel Xeon)."]}}